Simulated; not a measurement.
{"formula": "Sc4Co2PtZn", "space_group": "R-3m", "property": "relaxed structure and formation energy", "method": {"name": "r²SCAN", "program": "dft", "known_error": "On magnetic metals in our tests, it missed measured formation enthalpies by 0.08 eV per atom and volumes by 2% on average. Its competing phases and elements may have used any of our builds. Put on one zero, their energies agreed within 0.13 meV per atom in nine of ten, but about one magnetic run in fifty ended in another state."}, "notes": ["A learned potential took the relaxation's first steps, and DFT finished it. No distortion of lower symmetry was looked for, except any that an order of spins or orbitals brings, so the crystal may be unstable against one.", "The values with spin–orbit coupling rest on a further run, with no atom moved and the spins started along c. All the others leave it out.", "The hull is built from a list of measured and predicted phases of these elements, in the same method. Most of those were relaxed by a learned potential and then loosely by DFT, which in a few left the potential's cell as it was.", "In our tests the cohesive energies of 22 transition metals missed by 0.4 eV per atom on average, and a compound carries its elements' errors in proportion.", "The states at the Fermi level are averaged over about 0.1 eV.", "A label such as Sc1 counts that element's sites, in the structure's order.", "Our list of phases has no other structure of this formula, so none was compared.", "r²SCAN puts the magnetic metals Cr, Fe and Co too low in energy beside many of their compounds, so one that has been made can seem unstable, most of all where that element is among its competing phases. In our tests, the formation energies of CoSb, Co₂P, Zr₂Co, HfCo₂, FeGe, FeSi and Cr₃Si lay about 0.1 to 0.2 eV per atom above measured ones, but those of Pt's alloys with Cr or Fe (CrPt₃, FePt, FePt₃ and Fe₃Pt) lay about as far below.", "r²SCAN can give a metal moments that are too large, or that the real one lacks, and can choose the wrong order."], "values": {"formation_energy_eV_per_atom": -0.595, "energy_above_hull_meV_per_atom": 21, "cohesive_energy_eV_per_atom": 4.68, "band_gap_eV": 0.0, "states_at_fermi_level_per_eV_per_atom": 0.49, "unenhanced_sommerfeld_coefficient_mJ_per_K2_per_mol_of_atoms": 1.16, "density_g_per_cm3": 6.85, "volume_Å3_per_atom": 16.91, "magnetic_order": "antiferromagnetic", "kind_of_order_is_decided_in_this_method": true, "net_moment_μB_per_formula_unit": 0.0, "formation_energy_with_spin_orbit_eV_per_atom": -0.593, "band_gap_with_spin_orbit_eV": 0.0, "states_at_fermi_level_with_spin_orbit_per_eV_per_atom": 0.48, "dimensions_of_bonding": 3, "is_polar": false, "nearest_neighbours_Å": {"Sc–Co": 2.79, "Sc–Pt": 2.79, "Sc–Zn": 2.8}, "neighbours": {"Sc1": "4 Co (3 at 2.79 and 1 at 2.81 Å), 1 Pt at 2.79 Å, 3 Zn at 2.80 Å and 6 Sc (3 at 3.23 and 3 at 3.26 Å)", "Sc2": "3 Pt at 2.79 Å, 4 Co at 2.81 Å, 1 Zn at 2.82 Å and 6 Sc (3 at 3.22 and 3 at 3.23 Å)", "Co": "8 Sc (3 at 2.79 and 5 at 2.81 Å), 3 Zn at 3.23 Å and 3 Pt at 3.24 Å", "Pt": "8 Sc at 2.79 Å and 6 Co at 3.24 Å", "Zn": "8 Sc (6 at 2.80 and 2 at 2.82 Å) and 6 Co at 3.23 Å"}, "lowest_mixture_of_other_formulas": [{"formula": "Sc2CoPt", "space_group": "Fm-3m", "share_of_atoms": 0.5, "formation_energy_eV_per_atom": -0.857, "structure_is_from": "the Materials Project"}, {"formula": "Sc2CoZn", "space_group": "P4/mmm", "share_of_atoms": 0.5, "formation_energy_eV_per_atom": -0.376, "structure_is_from": "Alexandria"}], "energy_above_that_mixture_meV_per_atom": 21}, "structure": {"cell": {"a": 4.567, "c": 22.469}, "sites": [["Sc", "6c", 0, 0, 0.1241], ["Sc", "6c", 0, 0, 0.3745], ["Co", "6c", 0, 0, 0.2494], ["Pt", "3a", 0, 0, 0], ["Zn", "3b", 0, 0, 0.5]], "relaxed_in": "r²SCAN", "before_relaxation": {"source": "a calculated one from the Alexandria database", "space_group": "R-3m", "cell": {"a": 4.555, "c": 22.41}, "sites": [["Sc", "6c", 0, 0, 0.1243], ["Sc", "6c", 0, 0, 0.3747], ["Co", "6c", 0, 0, 0.2497], ["Pt", "3a", 0, 0, 0], ["Zn", "3b", 0, 0, 0.5]]}}, "notes_on_the_results": {"notes": ["The formation energy is relative to hcp Sc (ferromagnetic in r²SCAN, unlike the real metal; the moments lower that metal by about 40 meV per Sc atom), ferromagnetic fcc Co (lower in r²SCAN than its usual form), fcc Pt and hcp Zn."]}, "run_times": {"relaxation_and_ground_state": ["The learned potential PET-OMat, first guess at the structure, which DFT may not use (8 atoms): 11 s on 4 vCPUs (AMD EPYC).", "r²SCAN single point, 4 runs (8 atoms): from 6 s (64 k-points, spin-polarised) to 17 s (392 k-points, spin-polarised, light settings) on 4 vCPUs (AMD EPYC), summing to 50 s.", "r²SCAN single point, 9 runs (spin-polarised): from 9 s (16 atoms, 196 k-points, light settings) to 44 s (16 atoms, 432 k-points) on 16 vCPUs (AMD EPYC), summing to 3.1 min.", "r²SCAN relaxation, 2 runs (spin-polarised, 5 steps): 10 s (8 atoms, 256 k-points) and 22 s (16 atoms, 128 k-points) on 16 vCPUs (AMD EPYC).", "r²SCAN single point with band energies (16 atoms, 432 k-points, bands at 276 k-points, spin-polarised): 76 s on 16 vCPUs (AMD EPYC).", "r²SCAN single point with density of states (16 atoms, 80 k-points, 640-point k-mesh for the density of states, spin-polarised): 36 s on 16 vCPUs (AMD EPYC).", "r²SCAN+SOC single point with density of states (16 atoms, 80 k-points, 640-point k-mesh for the density of states): 97 s on 16 vCPUs (AMD EPYC).", "Together these used 2.0 vCPU-hours."]}}